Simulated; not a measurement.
{"formula": "ZnInGaO4", "space_group": "R3m", "property": "point defect", "of": {"defect": "Cd on In's site"}, "method": {"name": "HSE06 supercell at one k-point, with the atoms relaxed from where r²SCAN left them after a search in PBEsol, and corrected for its size, with r²SCAN's changes of energy in a larger supercell of 175 atoms", "program": "VASP 6.6.1, with our DFT code for the band gap and the permittivities, and pydefect 0.10.1 for the correction", "known_error": "Only two deep acceptors' levels were checked, which were 0.06 and 0.13 eV deeper than measured; those tests had no larger supercell and no relaxation in the hybrid. This method failed a later check on impurities of many sorts, though it would have passed without the cases in Ge. It missed 11 of 52 measured levels, and we allowed at most a fifth. With each missed one put at a band edge, it was off by 17% of the gap on average, and a guess of mid-gap by 24%. That leaves out 54 more, which it hadn't settled or hadn't been run for. Of the 33 in hosts other than Ge it missed 2, and was off by 9%, against that guess's 24%."}, "notes": ["Charges from +1 to −1 were calculated, in a supercell of 63 atoms whose images lie 9.9 Å apart. There, at one mean-value k-point, away from Γ, VASP relaxed 18 defect structures with PBEsol, and then, with r²SCAN, the best at each charge that the defect held. A relaxation stops, often at its first step in the second functional, once it is predicted to gain under 4 meV more in the first or 8 meV in the second, and that gain is counted. One that runs out of steps may have up to 50 meV left. The size correction (after Kumagai and Oba) uses a static permittivity of 9.4 to 13.0 by axis.", "Only the nearest neighbours are listed, so longer bonds may be left out.", "The remaining notes are on the crystal's structure and ground state.", "The gap of an oxide of Zn, Cd, In or tetravalent Sn in r²SCAN is often half the real one."], "caution": "Some of these results are doubtful; see the notes after them.", "structure": {"cell": {"a": 3.311, "c": 25.764}, "sites": [["Zn", "3a", 0, 0, 0], ["In", "3a", 0, 0, 0.2157], ["Ga", "3a", 0, 0, 0.4316], ["O", "3a", 0, 0, 0.0977], ["O", "3a", 0, 0, 0.3553], ["O", "3a", 0, 0, 0.5074], ["O", "3a", 0, 0, 0.9235]], "relaxed_in": "r²SCAN", "starting_structure": "a calculated one from the Materials Project"}, "values": {"host_band_gap_eV": 3.03, "stable_charges": [0, -1], "transition_levels": [{"charges": "0/-1", "above_valence_band_eV": null, "below_conduction_band_eV": null}]}, "ground_state": {"method": "r²SCAN", "program": "our DFT code", "energy_above_hull_meV_per_atom": 22, "magnetic_order": "none"}, "notes_on_the_results": {"notes": ["VASP then relaxed the perfect cell and three of the defect's structures in HSE06, on the same lattice. The perfect cell's atoms moved by up to 0.02 Å, which gained 0.02 eV, and the defect's structures were given the same moves beforehand. The valence-band top is the perfect cell's highest level, moved by r²SCAN's step from its k-point to the true top. The gap of 3.03 eV is HSE06's by our DFT code on r²SCAN's structure, plus the 0.02 eV by which relaxing widened it at the cell's k-point.", "A carrier that is widely spread in r²SCAN isn't shown to be localised in the hybrid. In so small a cell its exchange with itself and the size correction then make its level too deep, so that isn't settled. In our tests such acceptors came out 0.15 to 0.35 eV deeper than measured.", "With r²SCAN, VASP also relaxed the states that are stable or nearly so in a larger supercell, of 175 atoms whose images lie 12.8 Å apart, and corrected them likewise. That changed their energies by −0.10 eV at +1 and 0.00 eV at −1. HSE06 wasn't run in that cell, and its energies at those charges are given the same changes.", "As the Fermi level rises through the gap, the defect's charge goes from 0 to −1. (0/−1) isn't settled, and came out 0.61 eV above the valence-band top and 2.42 eV below the conduction-band bottom. No positive state was found to be stable in the gap (though the crossing (+1/0) lies only 0.24 eV inside the valence band).", "Counting from the valence-band top, the study from r²SCAN's energies, in HSE06's gap of 3.01 eV on r²SCAN's structure, has (0/−1) not settled.", "At a charge of −1, it has 6 O at 2.30 Å, where In had 6 O at 2.18 Å. At a charge of 0, with one unpaired electron and 62% of the atoms' spin on three O, it has 6 O at 2.20 to 2.29 Å, where In had 6 O at 2.18 Å.", "At a charge of +1 it can rearrange, but the best such structure that was found misses being stable by 0.24 eV where it comes nearest: it has 7 O at 2.16 to 2.59 Å, where In had 6 O at 2.18 Å, and lies 0.4 Å off the site, and 2 O atoms have moved 1.0 Å off their sites, and two O have formed a bond of 1.51 Å.", "The defect's own relaxation in HSE06 gained 0.04 eV at +1, 0.06 eV at 0 and 0.01 eV at −1. At a charge of 0 the hybrid started from a structure that may spread the hole too far in so polar a crystal, so its level may be deeper.", "The following capture's numbers are only for information, and aren't settled, since its level isn't. At a charge of 0 the defect can capture an electron from the conduction-band bottom, which frees 2.42 eV. The atoms then move, by 1.3 amu^½ Å in mass-weighted distance, and give 0.58 eV to phonons, so the emission peaks at 1.85 eV. Of that relaxation, 0.30 eV is the correction for the cell's size, mostly for the ions' polarisation beyond it. The motion and its forces are only those within the cell. By the forces that set off that motion, the phonons' mean energy is 56 meV, and so the Huang–Rhys factor is 10. That makes the band 0.42 eV wide at half its height in the cold, and 0.48 eV at 300 K. The two states' parabolas cross 1.5 eV up, which is the classical barrier to capture without light. Any error in HSE06's gap passes into these energies.", "HSE06 often makes so wide a gap too narrow, by a few tenths of an eV or, in the widest, by over 2 eV, so levels may lie further from one edge or both than is given, and one just inside the true gap may be missed.", "The functionals r²SCAN and HSE06 agree that this defect can turn negative (an acceptor level), and that it is stable at a charge of 0 and −1. A level counts here however deep it is, and needn't dope the crystal. Further charges may be stable in r²SCAN. No level has a value in two of them. These results aren't independent: the hybrid starts from r²SCAN's structures and spins and tries no other charge, and r²SCAN takes HSE06's band edges. The defect wasn't calculated in DD-RSH-CAM.", "Across a series of dopants on In's site in this crystal, r²SCAN, HSE06 and DD-RSH-CAM only partly agree on the trend of the levels that all three give as values. Among 10 dopants, 23 pairs of those levels have the same charges and lie at least 5% of the gap apart in some functional, and all three put 18 of these pairs in the same order. That leaves out any level that one of them doesn't settle, on which they may agree less. On whether a dopant can turn positive, negative, both or neither anywhere in the gap, they agree for 10 of the 11 whose stable charges all three give."]}, "run_times": {"this_property": ["Our DFT code, r²SCAN single point (7 atoms, 121 k-points): 4 s on 4 vCPUs (AMD EPYC).", "Our DFT code, HSE06 single point with band energies (7 atoms, 121 k-points, bands at 3 k-points): 31 s on 16 vCPUs (AMD EPYC).", "Our DFT code, r²SCAN single point with band energies (7 atoms, 432 k-points, bands at 4 k-points): 5 s on 4 vCPUs (AMD EPYC).", "Our DFT code, r²SCAN DFPT Γ-point phonons, permittivity and Born charges with their ground state (7 atoms, 256 k-points, further k-points of its own for the field's response): 15 s on 16 vCPUs (AMD EPYC).", "pydefect, finite-size charge corrections, 27 runs: 2 to 4 s each on 4 vCPUs, summing to 77 s.", "Its runs, timed or not, include those on the perfect crystal, and the semilocal search for the defect's structures."]}}